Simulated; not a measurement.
{"material": "amorphous SiO₂/largely crystalline HfO₂ with an oxide layer of 75% Ta and 25% Lu", "family": "dipole layers between amorphous silica and largely crystalline hafnia", "design": {"dopant": "Lu", "codopant": "Ta", "share": 75}, "added_cations_1e14_per_cm2": {"Lu": 1.81, "Ta": 5.44}, "method": "Learned potentials made this structure. NEP89 quenched the two films, and PET-MAD relaxed them, and then, with every mass set to 25 u, melted the middle of the stack at 5000 K, held it at 3200 K for 4.5 ps, cooled it to 1400 K in 9 ps and then to 100 K, and relaxed it. r²SCAN at 500 eV (PAW, Γ point, dipole correction) then relaxed it for up to 12 steps, towards 0.12 eV/Å. Atoms tagged 0 stayed where the potentials put them, and those tagged 2 moved as one body. The undoped stacks' and crystalline oxides' values were calculated beforehand in the DFT code, with the same PAW files. A threshold shift is the vacuum step of a blank, which is the same stack with a layer of HfO₂, less this stack's.", "check_against_measurements": "This method missed its check: for six elements, differences between mean shifts were 0.32 V off, where 0.25 was allowed and predicting no change gives 0.44. That supports a large change's direction, and not its size. The other quantities are unchecked. No measured shift was compared for Lu.", "limits": "There is no silicon channel, gate metal or fixed charge, and the layer was put at the interface by hand. The potentials have no explicit long-range electrostatics. PET-MAD's energies favour large dipoles more than r²SCAN's do, so it probably exaggerates differences between layers. The slab's free faces can set its gap. The melt's height is fixed by an assumed volume for each oxide, which the added thickness mostly repeats.", "note": "This is one small glass. Its step scatters from glass to glass by 0.6 to 1.2 V, depending on the layer, so only the mean of many is a prediction. A state's shares are as the DFT code divides it among the atoms, and another division would give other shares.", "zero_of_the_shifts": "The blank only adds HfO₂ to HfO₂, which should shift nothing, yet its vacuum step lies 0.26 ± 0.05 V from that of the stack with no layer, for an unknown cause. So the zero of these shifts is unsure by about that much, and those from the blank were mostly more negative than the measured ones.", "threshold_shift_of_all_cells_V": {"mean": 0.035, "standard_error": 0.078, "cells": 127, "mean_from_the_stack_with_no_layer": 0.296}, "r2SCAN": {"vacuum_step_hafnia_less_silica_eV": -2.101, "slab_gap_eV": 3.242, "highest_filled_state_shares": {"Si": 0.01, "O": 0.9, "Hf": 0.0, "Ta": 0.02, "Lu": 0.07}, "lowest_empty_state_shares": {"Si": 0.0, "O": 0.35, "Hf": 0.08, "Ta": 0.57, "Lu": 0.0}, "threshold_shift_V": 0.189, "largest_force_left_eV_per_angstrom": 0.114, "dopants": {"Lu": {"effective_coordination_number": 5.85, "oxygen_bond_angstrom": 2.223, "share_of_its_oxygens_on_Si": 0.45, "share_of_its_oxygens_on_Hf": 0.36}, "Ta": {"effective_coordination_number": 5.42, "oxygen_bond_angstrom": 1.97, "share_of_its_oxygens_on_Si": 0.23, "share_of_its_oxygens_on_Hf": 0.62}}, "Si_O_Si_bridges": 42, "oxygens_on_one_Si": 12, "O_O_bonds": 0}, "structure_from_the_learned_potentials": {"cell_angstrom": [10.5, 10.5, 29.0], "elements": "Si Si O O O O Si Si O Si Si Si O O Si O O O O O Si Si Si O Si Si O O Si Si O Si O O O O O Si Si O O O O O O O O O O O Si O Si O O O Si O O O Si O O O O O O O O Si Si O O O O O O O O Hf Hf O Hf Hf O O Hf O O Hf Hf O O O Hf O O O O O O O Hf O O Hf Hf Hf Hf O O Hf Hf O O O Hf Hf O O O O O O Hf O O Hf Hf O O O O Hf O O Hf O O O Hf O Hf O O Ta O O O O O O O O Ta Ta O O O Lu O O Lu Ta Ta O O O O Ta", "tags": "01010001011101111101010101100000111011110001101110110101101000011001101012222211222222211221121212121111111222211221222111212212121221111122111111111111111111111111111111", "positions_angstrom": [[0.085, 1.847, 6.115], [1.036, 8.123, 9.111], [5.733, 1.923, 8.777], [1.134, 4.57, 10.527], [9.48, 2.924, 5.484], [9.494, 8.159, 6.055], [8.336, 3.964, 6.11], [2.082, 8.772, 11.897], [6.788, 7.422, 5.825], [2.441, 3.608, 10.808], [6.923, 1.463, 9.821], [3.008, 1.1, 12.389], [6.843, 3.628, 5.536], [2.811, 0.801, 18.949], [2.642, 4.674, 13.589], [6.267, 6.018, 14.276], [3.078, 4.399, 12.064], [7.84, 7.639, 12.843], [8.656, 5.58, 6.006], [1.058, 5.588, 16.531], [0.212, 9.227, 6.406], [10.02, 4.562, 10.875], [4.4, 2.756, 8.382], [3.933, 5.636, 13.972], [8.275, 7.118, 6.487], [8.888, 7.07, 9.532], [1.114, 8.785, 10.574], [4.267, 8.167, 5.043], [3.259, 9.254, 5.794], [3.869, 7.798, 8.162], [1.657, 8.867, 5.682], [5.261, 3.991, 5.797], [6.905, 0.054, 10.569], [5.577, 3.98, 12.779], [1.381, 8.527, 13.293], [4.216, 2.88, 5.172], [1.254, 5.562, 13.685], [4.669, 7.614, 11.113], [5.349, 5.502, 13.058], [3.505, 3.43, 9.586], [1.594, 2.156, 5.566], [10.28, 0.24, 5.919], [2.362, 7.375, 8.59], [4.771, 7.848, 9.512], [10.438, 6.967, 9.098], [8.092, 7.309, 8.107], [8.299, 1.511, 8.981], [2.972, 10.132, 11.741], [6.741, 2.517, 11.062], [3.715, 9.208, 7.364], [5.962, 2.482, 12.471], [8.406, 8.314, 10.423], [5.203, 6.975, 5.722], [3.862, 9.778, 16.713], [8.313, 3.641, 7.691], [5.531, 8.751, 11.869], [10.219, 4.936, 13.919], [0.012, 2.103, 7.716], [8.913, 5.681, 10.432], [4.516, 6.73, 7.162], [3.172, 1.799, 5.843], [5.078, 5.465, 5.097], [3.427, 1.845, 7.454], [5.353, 6.236, 11.63], [9.651, 3.252, 10.044], [3.462, 0.288, 5.286], [4.916, 3.97, 7.409], [3.147, 7.563, 11.606], [5.766, 0.895, 18.187], [9.313, 2.744, 8.584], [0.111, 4.319, 16.719], [0.502, 9.185, 8.024], [10.167, 3.819, 15.166], [4.309, 4.393, 22.144], [1.832, 2.638, 23.902], [4.641, 6.143, 23.955], [9.891, 2.636, 23.956], [1.832, 6.14, 23.902], [2.056, 4.502, 18.811], [7.85, 6.001, 18.453], [3.198, 9.64, 22.428], [7.081, 9.641, 23.9], [5.786, 7.889, 23.53], [0.535, 4.385, 23.531], [4.309, 0.891, 22.145], [1.781, 7.89, 21.943], [0.534, 7.886, 23.53], [3.832, 6.032, 20.363], [6.002, 2.539, 20.184], [0.537, 0.886, 23.531], [8.449, 9.639, 22.428], [8.759, 2.496, 20.284], [0.522, 9.698, 19.094], [9.561, 0.887, 22.144], [1.297, 1.78, 15.295], [7.031, 7.886, 21.943], [8.935, 9.662, 20.441], [1.832, 9.638, 23.902], [5.924, 8.643, 18.417], [7.083, 6.141, 23.903], [0.951, 6.508, 19.551], [4.35, 9.674, 20.49], [5.178, 4.482, 19.735], [4.394, 3.128, 18.215], [3.314, 6.82, 16.084], [10.044, 7.994, 19.895], [0.273, 4.64, 19.981], [3.198, 6.142, 22.429], [5.784, 0.889, 23.531], [4.64, 9.639, 23.955], [7.079, 2.638, 23.9], [2.29, 9.597, 17.842], [9.717, 9.706, 17.018], [9.892, 6.137, 23.953], [1.781, 4.389, 21.945], [6.332, 6.284, 19.753], [8.448, 2.636, 22.43], [8.448, 6.137, 22.428], [4.638, 2.642, 23.957], [9.538, 1.121, 15.276], [3.099, 1.959, 16.552], [9.0, 7.887, 18.22], [9.559, 4.385, 22.145], [6.97, 4.172, 18.604], [3.198, 2.641, 22.428], [7.031, 0.888, 21.944], [0.796, 2.546, 19.653], [5.783, 4.39, 23.532], [7.429, 2.217, 18.696], [7.028, 4.39, 21.946], [9.091, 6.049, 20.274], [1.781, 0.891, 21.944], [9.559, 7.888, 22.141], [4.875, 7.78, 19.949], [5.572, 0.755, 15.473], [1.02, 0.171, 16.597], [4.628, 1.081, 19.946], [7.636, 9.946, 16.336], [4.31, 7.891, 22.142], [9.891, 9.636, 23.955], [10.062, 0.891, 19.99], [3.211, 8.049, 18.816], [2.453, 6.38, 17.937], [7.691, 10.161, 13.515], [9.66, 8.619, 15.424], [7.708, 0.944, 14.936], [0.896, 2.93, 17.088], [5.065, 4.032, 15.745], [2.312, 3.419, 14.49], [6.981, 6.224, 16.711], [9.013, 0.872, 18.276], [4.58, 1.594, 12.509], [9.642, 4.624, 18.035], [7.14, 2.354, 16.596], [5.118, 2.352, 16.493], [2.43, 2.638, 18.41], [2.196, 0.94, 13.789], [3.417, 2.75, 20.344], [9.516, 6.196, 14.571], [7.84, 7.522, 14.88], [7.032, 2.172, 13.67], [1.206, 8.081, 17.122], [0.914, 7.458, 15.025], [5.049, 6.059, 15.984], [5.696, 9.551, 16.811], [9.805, 4.313, 12.492], [2.164, 2.114, 11.397], [5.69, 8.062, 15.667], [4.526, 5.652, 17.867], [7.372, 9.116, 11.856]]}, "structure_after_r2SCAN": {"cell_angstrom": [10.5, 10.5, 29.0], "elements": "Si Si O O O O Si Si O Si Si Si O O Si O O O O O Si Si Si O Si Si O O Si Si O Si O O O O O Si Si O O O O O O O O O O O Si O Si O O O Si O O O Si O O O O O O O O Si Si O O O O O O O O Hf Hf O Hf Hf O O Hf O O Hf Hf O O O Hf O O O O O O O Hf O O Hf Hf Hf Hf O O Hf Hf O O O Hf Hf O O O O O O Hf O O Hf Hf O O O O Hf O O Hf O O O Hf O Hf O O Ta O O O O O O O O Ta Ta O O O Lu O O Lu Ta Ta O O O O Ta", "tags": "01010001011101111101010101100000111011110001101110110101101000011001101012222211222222211221121212121111111222211221222111212212121221111122111111111111111111111111111111", "positions_angstrom": [[0.085, 1.847, 6.115], [1.075, 8.175, 9.123], [5.733, 1.923, 8.777], [1.155, 4.651, 10.491], [9.48, 2.924, 5.484], [9.494, 8.159, 6.055], [8.336, 3.964, 6.11], [2.257, 8.97, 11.82], [6.788, 7.422, 5.825], [2.482, 3.728, 10.778], [6.949, 1.617, 9.812], [3.182, 1.264, 12.346], [6.843, 3.628, 5.536], [3.174, 1.14, 18.804], [2.803, 4.898, 13.45], [6.466, 6.316, 14.148], [3.224, 4.6, 11.924], [8.073, 7.738, 12.659], [8.656, 5.58, 6.006], [1.42, 5.898, 16.412], [0.212, 9.227, 6.406], [10.035, 4.673, 10.826], [4.4, 2.756, 8.382], [4.106, 5.81, 13.881], [8.275, 7.118, 6.487], [8.893, 7.159, 9.524], [1.257, 8.92, 10.533], [4.267, 8.167, 5.043], [3.259, 9.254, 5.794], [3.869, 7.798, 8.162], [1.657, 8.867, 5.682], [5.261, 3.991, 5.797], [6.945, 0.319, 10.748], [5.798, 4.12, 12.883], [1.548, 8.818, 13.222], [4.216, 2.88, 5.172], [1.438, 5.82, 13.546], [4.797, 7.695, 11.068], [5.533, 5.662, 13.006], [3.511, 3.454, 9.556], [1.594, 2.156, 5.566], [10.28, 0.24, 5.919], [2.362, 7.375, 8.59], [4.82, 7.908, 9.47], [10.466, 7.034, 9.2], [8.092, 7.309, 8.107], [8.323, 1.513, 8.987], [3.144, 10.326, 11.626], [6.785, 2.842, 10.883], [3.715, 9.208, 7.364], [6.12, 2.671, 12.334], [8.437, 8.514, 10.284], [5.203, 6.975, 5.722], [4.181, 10.124, 16.58], [8.313, 3.641, 7.691], [5.692, 8.816, 11.813], [10.394, 5.24, 13.828], [0.012, 2.103, 7.716], [8.882, 5.769, 10.416], [4.516, 6.73, 7.162], [3.172, 1.799, 5.843], [5.078, 5.465, 5.097], [3.427, 1.845, 7.454], [5.486, 6.304, 11.537], [9.655, 3.341, 10.021], [3.462, 0.288, 5.286], [4.916, 3.97, 7.409], [3.296, 7.723, 11.62], [6.1, 1.264, 17.987], [9.313, 2.744, 8.584], [0.459, 4.637, 16.598], [0.502, 9.185, 8.024], [10.357, 4.19, 15.121], [4.657, 4.756, 21.98], [2.18, 3.0, 23.737], [4.989, 6.505, 23.791], [10.239, 2.998, 23.792], [2.18, 6.503, 23.738], [2.399, 4.828, 18.66], [8.196, 6.354, 18.316], [3.546, 10.002, 22.264], [7.429, 10.004, 23.736], [6.134, 8.251, 23.366], [0.882, 4.748, 23.367], [4.656, 1.253, 21.98], [2.129, 8.253, 21.779], [0.882, 8.249, 23.366], [4.178, 6.39, 20.205], [6.394, 2.89, 19.996], [0.885, 1.249, 23.367], [8.797, 10.001, 22.264], [9.124, 2.868, 20.112], [0.923, 10.016, 19.066], [9.909, 1.25, 21.979], [1.446, 2.009, 15.125], [7.379, 8.249, 21.779], [9.282, 10.008, 20.287], [2.18, 10.001, 23.737], [6.274, 8.989, 18.249], [7.431, 6.504, 23.739], [1.307, 6.823, 19.438], [4.766, 10.041, 20.339], [5.54, 4.833, 19.567], [4.747, 3.452, 18.082], [3.669, 7.182, 15.984], [10.446, 8.318, 19.831], [0.611, 4.947, 19.828], [3.545, 6.505, 22.265], [6.132, 1.252, 23.367], [4.988, 10.002, 23.791], [7.427, 3.001, 23.736], [2.605, 9.952, 17.698], [10.004, 9.896, 16.993], [10.24, 6.499, 23.789], [2.129, 4.752, 21.781], [6.696, 6.63, 19.612], [8.796, 2.999, 22.265], [8.796, 6.5, 22.264], [4.986, 3.005, 23.792], [9.876, 1.519, 14.832], [3.459, 2.286, 16.418], [9.372, 8.208, 18.15], [9.907, 4.748, 21.98], [7.324, 4.526, 18.395], [3.546, 3.004, 22.264], [7.379, 1.251, 21.78], [1.164, 2.878, 19.508], [6.131, 4.753, 23.368], [7.805, 2.574, 18.474], [7.376, 4.753, 21.781], [9.436, 6.403, 20.145], [2.129, 1.254, 21.78], [9.907, 8.251, 21.977], [5.231, 8.144, 19.779], [5.906, 1.066, 15.316], [1.244, 0.495, 16.526], [5.002, 1.449, 19.779], [7.994, 10.307, 16.262], [4.658, 8.254, 21.978], [10.239, 9.999, 23.791], [10.413, 1.238, 19.84], [3.549, 8.416, 18.686], [2.804, 6.719, 17.838], [7.898, 10.166, 13.567], [9.962, 8.931, 15.348], [8.033, 1.23, 14.774], [1.248, 3.24, 16.928], [5.413, 4.368, 15.687], [2.435, 3.634, 14.327], [7.303, 6.63, 16.589], [9.387, 1.205, 18.129], [4.736, 1.808, 12.379], [10.011, 4.945, 17.928], [7.539, 2.629, 16.369], [5.405, 2.649, 16.348], [2.788, 2.972, 18.245], [2.511, 1.063, 13.808], [3.788, 3.105, 20.196], [9.764, 6.55, 14.462], [8.109, 7.924, 14.693], [7.303, 2.22, 13.369], [1.509, 8.408, 17.039], [1.186, 7.725, 14.937], [5.385, 6.397, 15.882], [6.018, 9.896, 16.64], [9.9, 4.533, 12.47], [2.215, 2.283, 11.48], [5.994, 8.417, 15.503], [4.872, 5.994, 17.777], [7.51, 9.262, 11.807]]}, "run_times": ["melt and quench of 2 cells with the learned potential PET-MAD, 64 runs (170 atoms): 3,289 to 6,056 s each on 4 vCPUs (AMD EPYC, Intel Xeon).", "r²SCAN relaxation, 127 runs (170 atoms): 133 to 1,243 s each on 16 vCPUs (AMD EPYC, Intel Xeon).", "HSE06 single point, 4 runs (170 atoms): 658 to 1,104 s each on 16 vCPUs (AMD EPYC, Intel Xeon)."]}